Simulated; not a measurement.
{"title": "Selective deposition: a molecule's loss from a full layer of AcOH [acetic acid] on hydroxylated monoclinic ZrO₂(-111), with 4.5 bridging OH per nm², by H₂O [water]", "notation": "A star marks what is bound to the surface. Where an atom or a bond is called the face's, it may be the layer's.", "scope": "Only a few sorts of loss were searched, and “the by-product” is whatever leaves the layer. No other isomer of what leaves was searched.", "series": [{"series": "Selective deposition: a molecule's loss from a layer of AcOH [acetic acid] on each surface, by H₂O [water]", "what_changes": "the surface"}, {"series": "Selective deposition: a molecule's loss from a layer of each inhibitor on hydroxylated monoclinic ZrO₂(-111), with 4.5 bridging OH per nm², by H₂O [water]", "what_changes": "the inhibitor"}, {"series": "Selective deposition: a molecule's loss from a layer of AcOH [acetic acid] on hydroxylated monoclinic ZrO₂(-111), with 4.5 bridging OH per nm², by each co-reactant", "what_changes": "the co-reactant"}], "method": {"slab": "The slab was cut from the bulk crystal, with 3 trilayers, of which the lowest is held. Water was split on it, at places that were sought with the learned potential PET-MAD and ranked in r²SCAN+rVV10. Its back has the same ending, which is held too. It carries a layer of C₂H₃O₂ from AcOH, held by O–Zr bonds, in place of some of the face's OH (AcOH + OH* → C₂H₃O₂* + H₂O), with 6 in the cell, or 4.5 per nm². Learned potentials proposed that packing, and it's full by our own criterion. For each sort of loss up to three molecules were tried, from the half that the potential finds better held (or the nearest pairs, for a disulfide), and the easiest is given. A weaker one may go sooner, and the last ones later. For this record DFT relaxed all but the 45 held atoms of the slab's 156 (Zr₃₆C₁₂H₂₄O₈₄), in a periodic cell of 11.97 by 12.18 Å at 114° (1.33 nm²) that is 30 Å high.", "dft": "Plane-wave PAW DFT, with a cutoff of 540 eV (around which the plane waves fade out), the Γ point alone, Gaussian smearing of 0.01 eV and a dipole correction. Each gas is one molecule in a box, at the same cutoff. Structures were converged on r²SCAN+rVV10's own forces, to 0.03 eV/Å unless a doubt says otherwise, by our optimiser, in which a learned potential only chooses the next point. Each energy is then a single point with a search for lower electronic states, magnetic ones included. The values in HSE06-D3(BJ), optB88-vdW, rev-vdW-DF2 and ωB97M-V are such single points on r²SCAN+rVV10's structures, and not those methods' own minima or saddles.", "search_for_poses": "The bound state is the lowest unreacted one that the searches for reactions met, so only places near the reacting sites were tried.", "search_for_reactions": "The sorts of reaction were chosen by rule, from the molecule's groups and the face's sites. Each was searched with the potential PET-MAD (PET-MAD-S 1.6, learned from r²SCAN without spin), with D3(BJ) added, from many docked starts at a few sites of each kind, by climbing from half-made bonds and by driving them. DFT followed the likeliest paths of the likeliest sorts, going by their tops and by how firmly their products are held. A product is its own path's, and a lower one may lie at another site. A saddle has a negative curvature in DFT, and was followed down on both sides. No barrier was searched for between the gas, the bound state and a path's own start. A lower path, or another reaction altogether, may exist.", "warnings": "The optimiser's points go through the program's interface for dynamics, which can warn of a trajectory's energy whenever the search jumps to an unrelated structure. A real change of electronic state at a given structure shows against its single point, and is then listed as a doubt.", "states": "All of these are r²SCAN+rVV10's, unless a key names another method. An atom's number is its place in the cell, and a bonded neighbour is any atom within about 1.3 times the sum of the covalent radii, which at a saddle can be a mere contact. Energies count from the surface before the step, with any arriving gas far away. An imaginary wavenumber is from DFT's curvature along a direction that the optimiser's model gave, so its size is a lower limit. A slab's gap and edges are those of the whole thin slab at its k-points, surface states and underside included, so they aren't the material's own. Where a molecule has no bound empty level, its LUMO is a state of its box. The dipole is the whole cell's, and is positive where its positive end is on top. Lists of vibrations hold the other atoms still, and so can give a smaller imaginary one. Positions are those of the molecule and the atoms that hold it, with the vacuum along +z."}, "known_errors": ["This method's transition states missed our check against measurements: r²SCAN+rVV10 put 18 of 19, mostly of small molecules on silicon and metals, lower against the gas than experiments do, and was off by 0.38 eV on average (76% of their mean size, or 3.7 decades in a rate at 250 °C), and rev-vdW-DF2 by 0.30 eV (59%). A second check judged r²SCAN+rVV10's mean errors by pass marks that we fixed beforehand. Its measurements are mostly of small molecules, and its desorptions mostly of weakly bound ones, near 200 K. The 55 free-energy barriers to desorption from metals were 22% off, mostly too high, which passes, but is no better than guessing one value for all (rev-vdW-DF2 was 30% off, mostly too low, and misses). Without Au and Ag r²SCAN+rVV10's error is 32%, which would miss. The 31 on bare oxides and graphite were 18% off, which passes (rev-vdW-DF2 was 29% off, and misses). The 20 prefactors of desorption were 1.5 decades off, mostly too high, which only just passes, but is no better than guessing one value for all. The 16 free-energy barriers to a first reaction on metals were 26% off, mostly too low, which misses (rev-vdW-DF2 was 26% off, mostly too low, and misses). The 14 free-energy barriers to a layer's decomposition on metals were 51% off, mostly too high, which misses, and is no better than guessing one value for all (rev-vdW-DF2 was 50% off, and misses). The worst was four times too high, in a perfect layer that left its fragments no free site, and 3 more layers gave no value. The 10 chances that a precursor reacts at a collision were 4.2 decades off, too high in 8, which misses, and is no better than guessing one value for all (rev-vdW-DF2 was 4.0 decades off, too high in 8, and misses). About half of those references are our estimates from the dose that saturates a face, whereas the calculation is for its best site. The 12 chances that H₂ or CH₄ reacts at a collision with a metal were 1.6 decades off, too high in 12, which passes (rev-vdW-DF2 was 1.0 decades off, too high in 10, and passes). The 43 full layers' densities were 27% off, which misses. On metals the outcome was right for 42 of 43 molecules that react on heating, and 18 of 27 that leave whole, which misses. Another 5 of its slowest cases hadn't ended. No rate was checked for a precursor of Mo, Ru or Hf, on a native oxide, or for any precursor on a layer.", "Outside the rates, energies are electronic ones, extrapolated to no smearing, with no zero-point, thermal or entropy terms and no spin–orbit coupling. They hold for this slab and coverage, and the slab's size wasn't varied for this case.", "The layer is one small, perfect patch, and its neighbours' rearranging adds noise to every energy. A molecule beside a gap, a step or an earlier loss may go much sooner. One that has made further bonds to the face or to its neighbours, which this layer leaves out, may go much later.", "These are calculated steps on ideal slabs, and no forecast of whether or where a film grows, even where the methods agree. A rule that we built on such steps called 22 of 50 published cases of selective deposition rightly (44%), where always saying “no selectivity” gets 25."], "doubts": ["Some of these results are doubtful; see the notes after them."], "binding": {"value": {"quantity": "adsorption energy, which is negative where it binds. With its sign turned it's the barrier to desorption, if none lies in the way of adsorption", "eV": {"r²SCAN+rVV10": -1.24, "HSE06-D3(BJ)": -1.13, "optB88-vdW": -1.17, "rev-vdW-DF2": -1.09, "ωB97M-V": -1.24}, "agreement": "The slab's 5 methods with dispersion agree on the sign, and span 0.15 eV, or 12% of r²SCAN+rVV10's value."}, "held_by": "1 bond between its O and the face's Zr and 1 hydrogen bond between its H and the face's O", "shortest_distances_Å": {"its O to the face's Zr": 2.37, "its H to the face's O": 1.85}, "states": {"the surface alone": {"bonded_neighbours_Å": {"Zr101": "O80 1.99, O106 2.08, O95 2.10, O112 2.13, O110 2.21, O90 2.27"}, "bader_charges_e": {"Zr101": 2.65}, "gap_eV": {"r²SCAN+rVV10": 4.44, "HSE06-D3(BJ)": 5.54}, "band_edges_from_the_vacuum_eV": {"r²SCAN+rVV10": {"highest_filled": -5.69, "lowest_empty": -1.25}, "HSE06-D3(BJ)": {"highest_filled": -6.38, "lowest_empty": -0.83}}, "dipole_e_Å": 0.62}, "the free molecule": {"bonded_neighbours_Å": {"O157": "H158 0.96, H159 0.96", "H159": "O157 0.96"}, "bader_charges_e": {"O157": -1.13, "H159": 0.57}, "homo_lumo_gap_eV": {"r²SCAN+rVV10": 7.22, "HSE06-D3(BJ)": 7.97}}, "the bound molecule": {"bonded_neighbours_Å": {"Zr101": "O80 2.05, O106 2.09, O95 2.12, O112 2.13, O110 2.23, O90 2.27, O157 2.37", "O157": "H159 0.97, H158 0.98, Zr101 2.37", "H159": "O157 0.97"}, "bader_charges_e": {"Zr101": 2.68, "O157": -1.23, "H159": 0.61, "sum over the atoms from the gas": 0.02}, "gap_eV": {"r²SCAN+rVV10": 4.43, "HSE06-D3(BJ)": 5.54}, "dipole_e_Å": 0.68}}, "vibrations": {"method": "r²SCAN+rVV10, harmonic, with imaginary wavenumbers written as negative", "moving_atoms": "H2O2", "zero_point_energy_less_the_reactants_eV": 0.12, "wavenumbers_per_cm": [3687, 3482, 1617, 971, 837, 696, 470, 380, 288, 274, 190, 151]}, "positions_Å": "O80 4.55 2.91 12.47; O90 2.46 3.76 13.68; O95 6.57 3.91 14.21; Zr101 4.54 3.32 14.48; O106 4.14 5.34 14.84; O110 5.79 1.49 14.73; O112 3.28 1.73 15.10; O157 5.25 3.64 16.72; H158 6.16 3.27 16.76; H159 5.37 4.60 16.67"}, "reactions": [{"sort": "the group's replacement by the co-reactant", "equation": "C₂H₃O₂* + H₂O → AcOH + OH*", "reacting_bonds": {"where_the_path's_search_began": "at a Zr atom bonded to seven O, for the third molecule that was tried", "bonds_to_form": ["H158–O152", "O157–Zr100"], "bonds_to_break": ["O157–H158"], "bonds_free_to_break_or_stay": ["O152–Zr100", "O153–Zr98"]}, "outcome": "One saddle was found on the path.", "doubts": ["Some of these results are doubtful; see the notes after them."], "values": [{"quantity": "barrier, from the bound molecule to the highest saddle", "eV": {"r²SCAN+rVV10": 1.4, "HSE06-D3(BJ)": 1.39, "optB88-vdW": 1.38, "rev-vdW-DF2": 1.36, "ωB97M-V": 1.44}, "agreement": "The slab's 5 methods with dispersion span 0.08 eV, or 6% of r²SCAN+rVV10's value."}, {"quantity": "energy of the highest saddle, from the reactants apart", "eV": {"r²SCAN+rVV10": 0.17, "HSE06-D3(BJ)": 0.26, "optB88-vdW": 0.21, "rev-vdW-DF2": 0.27, "ωB97M-V": 0.2}, "agreement": "The slab's 5 methods with dispersion agree on the sign, and span 0.10 eV, or 59% of r²SCAN+rVV10's value."}, {"quantity": "reaction energy with all the products on the surface, from the reactants apart", "eV": {"r²SCAN+rVV10": 0.06, "HSE06-D3(BJ)": 0.15, "optB88-vdW": 0.11, "rev-vdW-DF2": 0.17, "ωB97M-V": 0.13}, "agreement": "The slab's 5 methods with dispersion agree on the sign, and span 0.11 eV, about a value near zero."}, {"quantity": "reaction energy with the by-product in the gas, from the reactants apart", "eV": {"r²SCAN+rVV10": 1.16, "HSE06-D3(BJ)": 1.1, "optB88-vdW": 1.14, "rev-vdW-DF2": 1.02, "ωB97M-V": 1.24}, "agreement": "The slab's 5 methods with dispersion agree on the sign, and span 0.22 eV, or 19% of r²SCAN+rVV10's value."}, {"quantity": "desorption energy of the by-product, which includes the surface's relaxation afterwards, with no barrier searched for", "eV": {"r²SCAN+rVV10": 1.1, "HSE06-D3(BJ)": 0.95, "optB88-vdW": 1.03, "rev-vdW-DF2": 0.86, "ωB97M-V": 1.11}, "agreement": "The slab's 5 methods with dispersion agree on the sign, and span 0.25 eV, or 23% of r²SCAN+rVV10's value."}], "states": [{"state": "the path's start", "is": "a minimum", "energy_eV": -0.62, "lengths_Å": {"H158–O152": 1.51, "O157–Zr100": 2.3, "O157–H158": 1.01, "O152–Zr100": 4.11, "O153–Zr98": 2.27}, "other_bonds_since_the_reactants": "Zr105–O153 formed"}, {"state": "the saddle", "is": "a saddle", "energy_eV": 0.17, "lengths_Å": {"H158–O152": 0.98, "O157–Zr100": 2.05, "O157–H158": 2.82, "O152–Zr100": 4.56, "O153–Zr98": 2.38}, "angles_deg": {"O157–H158–O152": 95, "Zr100–O152–H158": 55, "H158–O157–Zr100": 112, "O152–Zr100–O157": 34}, "imaginary_wavenumber_per_cm": 104, "bonded_neighbours_Å": {"Zr98": "8 O at 2.03 to 2.43", "Zr100": "O157 2.05, O107 2.11, O113 2.11, O94 2.13, O79 2.20, O109 2.23, O89 2.32", "O152": "H158 0.98, C151 1.31", "O153": "C151 1.23, Zr98 2.38", "O157": "H159 0.96, Zr100 2.05", "H158": "O152 0.98"}, "bader_charges_e": {"Zr98": 2.7, "Zr100": 2.7, "O152": -1.19, "O153": -1.29, "O157": -1.24, "H158": 0.64}, "gap_eV": {"r²SCAN+rVV10": 4.2, "HSE06-D3(BJ)": 5.36}, "dipole_e_Å": 0.66}, {"state": "the path's end", "is": "a minimum", "energy_eV": 0.06, "lengths_Å": {"H158–O152": 1.02, "O157–Zr100": 2.05, "O157–H158": 4.13, "O152–Zr100": 5.42, "O153–Zr98": 2.36}, "bonded_neighbours_Å": {"Zr98": "8 O at 2.02 to 2.48", "Zr100": "O157 2.05, O107 2.11, O113 2.12, O94 2.12, O79 2.21, O109 2.24, O89 2.33", "O152": "H158 1.02, C151 1.30", "O153": "C151 1.24, Zr98 2.36", "O157": "H159 0.96, Zr100 2.05", "H158": "O152 1.02"}, "bader_charges_e": {"Zr98": 2.7, "Zr100": 2.7, "O152": -1.23, "O153": -1.3, "O157": -1.23, "H158": 0.66}, "gap_eV": {"r²SCAN+rVV10": 4.1, "HSE06-D3(BJ)": 5.26}, "dipole_e_Å": 0.62}, {"state": "the surface after the step", "is": "a minimum", "lengths_Å": {"O157–Zr100": 2.03}, "bonded_neighbours_Å": {"Zr98": "O109 2.04, O88 2.11, O94 2.13, O108 2.20, O76 2.21, O85 2.24, O138 2.30", "Zr100": "O157 2.03, O113 2.10, O107 2.12, O94 2.19, O109 2.21, O79 2.23, O89 2.34", "O157": "H159 0.96, Zr100 2.03"}, "bader_charges_e": {"Zr98": 2.68, "Zr100": 2.7, "O157": -1.23}, "gap_eV": {"r²SCAN+rVV10": 4.1, "HSE06-D3(BJ)": 5.26}, "band_edges_from_the_vacuum_eV": {"r²SCAN+rVV10": {"highest_filled": -5.63, "lowest_empty": -1.53}, "HSE06-D3(BJ)": {"highest_filled": -6.37, "lowest_empty": -1.12}}, "dipole_e_Å": 0.41}, {"state": "the leaving gas", "is": "a molecule of C₂H₄O₂", "lengths_Å": {"H158–O152": 0.97}, "bonded_neighbours_Å": {"O152": "H158 0.97, C151 1.36", "O153": "C151 1.20", "H158": "O152 0.97"}, "bader_charges_e": {"O152": -1.15, "O153": -1.23, "H158": 0.59}, "homo_lumo_gap_eV": {"r²SCAN+rVV10": 6.05, "HSE06-D3(BJ)": 7.22}}], "vibrations_at_its_top": {"method": "r²SCAN+rVV10, harmonic, with imaginary wavenumbers written as negative", "moving_atoms": "C2H5O4", "zero_point_energy_less_the_reactants_eV": 0.1, "wavenumbers_per_cm": [3804, 3470, 3169, 3130, 3056, 1701, 1482, 1459, 1436, 1375, 1301, 1059, 1043, 1036, 920, 693, 622, 613, 536, 496, 473, 467, 431, 286, 230, 227, 198, 177, 158, 147, 127, 95, -101]}, "positions_Å": {"the saddle": "O79 -6.77 10.35 12.45; O89 -8.88 11.14 13.73; O94 -4.74 11.31 14.31; Zr98 -3.64 9.43 14.38; Zr100 -6.77 10.74 14.62; O107 -7.21 12.81 14.71; O109 -5.57 8.86 14.59; O113 -8.03 9.10 15.06; C150 -2.54 11.96 18.27; C151 -3.21 10.90 17.48; O152 -4.01 10.13 18.19; O153 -3.04 10.73 16.27; H154 -3.22 12.35 19.03; H155 -2.16 12.73 17.61; H156 -1.69 11.51 18.78; O157 -6.55 10.88 16.65; H158 -4.33 9.42 17.60; H159 -6.16 11.73 16.90", "the surface after the step": "O76 -4.00 9.41 12.10; O79 -6.74 10.40 12.46; O85 -2.38 11.03 13.45; O88 -3.19 7.46 13.62; O89 -8.89 11.14 13.75; O94 -4.66 11.26 14.56; Zr98 -3.67 9.40 14.29; Zr100 -6.78 10.72 14.67; O107 -7.20 12.80 14.70; O108 -1.60 9.08 14.96; O109 -5.62 8.85 14.47; O113 -8.05 9.09 15.08; O138 -3.78 8.30 16.31; O157 -6.68 10.87 16.69; H159 -6.12 11.59 16.99"}, "notes_on_the_results": {"doubts": ["The path's start lies 0.61 eV above the adsorbed complex. No path up to it was converged, so a higher saddle may lie there.", "At the saddle none of the step's own bonds is clearly forming or breaking: each is either well beyond a bond's length or little changed by the unstable mode, in which H158 moves most. So it's either a very loose saddle or that of another motion on the way, such as a group's turning. Values that rest on it are this path's, and a better path may lie lower."]}}], "rates": {"about": "Rates are by transition-state theory, from each named method's energies on r²SCAN+rVV10's structures, with a value for each temperature. The spread is the range of the methods' logarithms. rev-vdW-DF2 and optB88-vdW are close kin, so their agreement shows little. Gases are ideal, with their translation, rigid rotation, symmetry number and spin. Calculated vibrations are r²SCAN+rVV10's harmonic ones, of the whole molecule and of the surface's light atoms that it engages. A small imaginary one counts as real, and any under 50 cm⁻¹ is raised to that. Every site is taken to cover 0.2 nm², to match the calculated one, to ignore its neighbours and to trap each molecule that strikes it while it's empty. Desorption follows from that by detailed balance. “At once” marks a constant over kT/h, about 10¹³ s⁻¹, where this theory fails and no spread is given. A reaction's rate is how fast an unreacted site is converted for good, if that were its only reaction. A layer's group that leaves as a molecule counts as lost only once it's in the gas. The rate includes the wait for a molecule, so it can't exceed the collisions, and methods that all reach that limit may still differ on the barrier. Tunnelling, other conformers and a weakly bound molecule's free gliding are left out, so the spread isn't the whole error. These are single steps on an ideal face, and not rates of growth.", "celsius": [150, 250, 350, 450], "gas_pressure_Pa": 10, "log10_collisions_with_a_site_per_second": [4.8, 4.7, 4.7, 4.7], "the_whole_molecule": {"vibrations": "calculated", "entropy_of_adsorption_J_per_mol_K_at_250_C_and_1_bar": -151, "desorption": {"log10_prefactor_per_second_at_250_C": 16.4, "arrhenius_activation_energy_eV_at_250_C": {"r²SCAN+rVV10": 1.12, "rev-vdW-DF2": 0.97, "optB88-vdW": 1.05, "HSE06-D3(BJ)": 1.02, "ωB97M-V": 1.13}, "log10_rate_constant_per_second": {"r²SCAN+rVV10": [3.1, 5.6, 7.3, 8.6], "rev-vdW-DF2": [4.8, 7.1, 8.5, 9.6], "optB88-vdW": [3.9, 6.3, 7.9, 9.1], "HSE06-D3(BJ)": [4.3, 6.6, 8.2, 9.3], "ωB97M-V": [3.0, 5.6, 7.3, 8.5], "spread": [1.8, 1.5, 1.2, 1.1]}}, "log10_share_of_sites_taken_if_it_did_not_react": {"r²SCAN+rVV10": [0.0, -0.9, -2.7, -3.9], "rev-vdW-DF2": [-0.3, -2.3, -3.8, -4.9], "optB88-vdW": [-0.1, -1.6, -3.2, -4.4], "HSE06-D3(BJ)": [-0.1, -1.9, -3.5, -4.6], "ωB97M-V": [0.0, -0.9, -2.6, -3.9], "spread": [0.3, 1.4, 1.2, 1.0]}}, "reactions": [{"equation": "C₂H₃O₂* + H₂O → AcOH + OH*", "vibrations": "calculated", "over_its_transition_state_from_the_bound_molecule": {"log10_prefactor_per_second_at_250_C": 12.8, "arrhenius_activation_energy_eV_at_250_C": {"r²SCAN+rVV10": 1.4, "rev-vdW-DF2": 1.36, "optB88-vdW": 1.37, "HSE06-D3(BJ)": 1.38, "ωB97M-V": 1.44}, "log10_rate_constant_per_second": {"r²SCAN+rVV10": [-3.9, -0.7, 1.4, 3.0], "rev-vdW-DF2": [-3.4, -0.3, 1.8, 3.3], "optB88-vdW": [-3.5, -0.4, 1.7, 3.2], "HSE06-D3(BJ)": [-3.7, -0.6, 1.6, 3.1], "ωB97M-V": [-4.4, -1.1, 1.1, 2.7], "spread": [1.0, 0.8, 0.7, 0.6]}}, "log10_reverse_rate_constant_per_second": {"r²SCAN+rVV10": [11.1, 11.4, 11.6, 11.7], "rev-vdW-DF2": [11.1, 11.4, 11.6, 11.7], "optB88-vdW": [11.2, 11.5, 11.6, 11.8], "HSE06-D3(BJ)": [11.1, 11.4, 11.6, 11.7], "ωB97M-V": [11.5, 11.7, 11.8, 11.9], "spread": [0.4, 0.3, 0.2, 0.2]}, "desorption_of_its_by_product": {"log10_prefactor_per_second_at_250_C": 18.6, "arrhenius_activation_energy_eV_at_250_C": {"r²SCAN+rVV10": 1.01, "rev-vdW-DF2": 0.77, "optB88-vdW": 0.94, "HSE06-D3(BJ)": 0.86, "ωB97M-V": 1.02}, "log10_rate_constant_per_second": {"r²SCAN+rVV10": [6.6, 8.9, 10.5, 11.6], "rev-vdW-DF2": [9.5, 11.2, 12.4, "at once"], "optB88-vdW": [7.4, 9.6, 11.0, 12.0], "HSE06-D3(BJ)": [8.3, 10.3, 11.6, 12.6], "ωB97M-V": [6.4, 8.8, 10.3, 11.4], "spread": [3.1, 2.4, 2.1, null]}}, "log10_chance_that_a_colliding_molecule_reacts_before_it_leaves": {"r²SCAN+rVV10": [-11.5, -8.8, -7.1, -6.0], "rev-vdW-DF2": [-9.8, -7.7, -6.8, -6.3], "optB88-vdW": [-11.2, -8.6, -6.9, -6.0], "HSE06-D3(BJ)": [-10.7, -8.3, -6.9, -6.2], "ωB97M-V": [-12.4, -9.6, -7.7, -6.4], "spread": [2.6, 1.9, 0.9, 0.4]}, "log10_rate_per_site_per_second": {"r²SCAN+rVV10": [-8.4, -4.2, -2.4, -1.3], "rev-vdW-DF2": [-5.3, -3.0, -2.1, -1.7], "optB88-vdW": [-7.4, -3.9, -2.2, -1.4], "HSE06-D3(BJ)": [-6.6, -3.6, -2.2, -1.6], "ωB97M-V": [-9.4, -4.9, -3.0, -1.8], "spread": [4.1, 1.9, 0.9, 0.5]}}]}, "notes_on_the_results": {"doubts": ["Every OH bridges two Zr, whereas half of those on the like face of HfO₂ are terminal, so the two differ in their sites as well as their cation.", "The layer is crowded, in that its weakest molecule gains 0.8 eV less than a lone one in r²SCAN+rVV10. Any one molecule's loss can relieve that, so a fast loss may only thin the layer."]}, "run_times": ["r²SCAN+rVV10 relaxation, with the learned potential PET-MAD choosing the steps, 6 runs (151 to 159 atoms): 69 to 279 s each on 16 vCPUs (AMD EPYC).", "r²SCAN+rVV10 single point, with a search for lower electronic states, 9 runs (151 to 159 atoms): 154 to 197 s each on 16 vCPUs (AMD EPYC).", "r²SCAN+rVV10 relaxation of a molecule in the DFT code, with the learned potential PET-MAD choosing the steps, 2 runs (3 to 8 atoms): 14 to 32 s each on 8 vCPUs (AMD EPYC).", "r²SCAN+rVV10 single point of a molecule in the DFT code, with a search for lower electronic states, 2 runs (3 to 8 atoms): 15 to 26 s each on 8 vCPUs (AMD EPYC).", "search for the step's paths with the learned potential PET-MAD and D3(BJ) (159 atoms): 9,477 s on 32 vCPUs (AMD EPYC).", "r²SCAN+rVV10 search for saddles and their ends in the DFT code, with the learned potential PET-MAD choosing the steps (159 atoms): 975 s on 16 vCPUs (AMD EPYC).", "anneals by molecular dynamics, and relaxations with a learned potential, and not DFT (151 atoms): 53 s on one shared H100.", "rev-vdW-DF2 single point of a molecule in the DFT code, with a search for lower electronic states, 2 runs (3 to 8 atoms): 9 to 20 s each on 8 vCPUs (AMD EPYC).", "optB88-vdW single point of a molecule in the DFT code, with a search for lower electronic states, 2 runs (3 to 8 atoms): 16 to 19 s each on 8 vCPUs (AMD EPYC).", "HSE06-D3(BJ) single point of a molecule in the DFT code, with a search for lower electronic states, 2 runs (3 to 8 atoms): 10 to 27 s each on 8 vCPUs (AMD EPYC).", "ωB97M-V single point of a molecule in the DFT code, with a search for lower electronic states, 2 runs (3 to 8 atoms): 44 to 71 s each on 8 vCPUs (AMD EPYC).", "rev-vdW-DF2 single point, with a search for lower electronic states (156 atoms): 79 s on 16 vCPUs (AMD EPYC).", "optB88-vdW single point, with a search for lower electronic states (156 atoms): 76 s on 16 vCPUs (AMD EPYC).", "HSE06-D3(BJ) single point, with a search for lower electronic states (156 atoms): 19 s on one H100.", "ωB97M-V single point, with a search for lower electronic states (156 atoms): 44 s on one H200.", "rev-vdW-DF2 single points on 4 structures in the DFT code, with a search for lower electronic states (159 atoms): 317 s on 16 vCPUs (AMD EPYC).", "optB88-vdW single points on 4 structures in the DFT code, with a search for lower electronic states (159 atoms): 315 s on 16 vCPUs (AMD EPYC).", "HSE06-D3(BJ) single points on 4 structures in the DFT code, with a search for lower electronic states (159 atoms): 73 s on one H200.", "ωB97M-V single points on 4 structures in the DFT code, with a search for lower electronic states (159 atoms): 162 s on one H200.", "r²SCAN+rVV10 force constants by finite differences in the DFT code, 7 runs (151 to 159 atoms): 140 to 1,318 s each on 16 vCPUs (AMD EPYC, Intel Xeon).", "r²SCAN+rVV10 force constants by finite differences in the DFT code, 2 runs (3 to 8 atoms): 57 to 267 s each on 8 vCPUs (AMD EPYC)."]}